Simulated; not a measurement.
{"formula": "Mn2GeSe4", "space_group": "Pnma", "property": "band gap", "method": {"name": "HSE06, without phonons or spin–orbit coupling", "program": "dft", "known_error": "In our tests on eight chalcogenides of divalent manganese, HSE06 missed the measured gap by 0.3 eV on average, and was about 1 eV too narrow in the one oxide."}, "notes": ["HSE06's band edges were sought on its k-mesh, at points where the ground state's bands lie at or near their edges, and where its own levels pointed to a narrower gap. So a place that symmetry doesn't fix is usually taken from those bands, and is only rough.", "HSE06 can hold up moments and open a false gap in a compound that is really a metal, as many with one d electron or a mixed valence are.", "Coordinates of k are in the reciprocal axes of the conventional cell.", "The remaining notes are on the crystal's structure and ground state.", "A non-collinear magnetic order, of which none was calculated, may be lower.", "r²SCAN can choose the wrong magnetic order, or give one to a crystal that really has none."], "structure": {"cell": {"a": 13.373, "b": 7.771, "c": 6.324}, "sites": [["Mn", "4a", 0, 0, 0], ["Mn", "4c", 0.2309, 0.25, 0.4962], ["Ge", "4c", 0.4119, 0.25, 0.9121], ["Se", "4c", 0.0732, 0.25, 0.7472], ["Se", "4c", 0.4074, 0.25, 0.2823], ["Se", "8d", 0.1686, 0.5128, 0.2458]], "relaxed_in": "r²SCAN", "starting_structure": "a measured one from the Crystallography Open Database"}, "values": {"band_gap_eV": 1.39, "gap_type": "indirect", "valence_top_at": "Γ", "conduction_bottom_at": "near k = (0.09, 0, 0.37)", "least_direct_gap_eV": 1.46, "least_direct_gap_at": "Γ"}, "ground_state": {"method": "r²SCAN", "program": "dft", "energy_above_hull_meV_per_atom": 6, "band_gap_eV": 0.6, "magnetic_order": "antiferromagnetic"}, "run_times": {"this_property": ["HSE06 single point with band energies (28 atoms, 18 k-points, bands at 6 k-points, spin-polarised): 99 s on 32 vCPUs (AMD EPYC)."]}}